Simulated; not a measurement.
{"formula": "V6GaSb", "space_group": "Pm-3", "property": "electric field gradients and quadrupole couplings", "method": {"name": "r²SCAN", "program": "dft", "known_error": "In our tests on 74 crystals, none a known magnet or with a U, 83 quadrupole couplings lay typically 10% from the measured ones, but small ones can be far off, and in four salts with nearly degenerate d orbitals Fe's Mössbauer splittings were mostly 1.6 to 3 times too large."}, "notes": ["The gradients are for atoms at rest. Vzz is the tensor's principal value of largest size. A coupling is the size of eQVzz/h, for the isotope's tabulated quadrupole moment Q (Stone, IAEA, INDC(NDS)-0833, 2021).", "Spin–orbit coupling is left out, which can move the gradients at and beside Sb. In our tests it moved some heavy elements' by next to nothing, and Bi's in Bi₂Se₃ by over half.", "The remaining notes are on the crystal's structure and ground state.", "r²SCAN can give a metal moments that are too large, or that the real one lacks, and can choose the wrong order."], "caution": "Some of these results are doubtful; see the notes after them.", "values": {"sites": {"V": {"Vzz_1e21_V_per_m2": -1.88, "asymmetry": 0.54, "Vzz_axis": "along ⟨100⟩", "isotope": "51V", "quadrupole_coupling_size_MHz": 2.37, "highest_NQR_line_MHz": 0.493}, "Ga": {"Vzz_1e21_V_per_m2": -0.21, "asymmetry": 0.29, "isotope": "69Ga", "quadrupole_coupling_size_MHz": 0.852, "highest_NQR_line_MHz": 0.432}, "Sb": {"Vzz_1e21_V_per_m2": 0.54, "asymmetry": 0.27, "isotope": "121Sb", "quadrupole_coupling_size_MHz": 7.12, "highest_NQR_line_MHz": 2.11}}}, "structure": {"cell": {"a": 4.845}, "sites": [["V", "6f", 0.2419, 0, 0.5], ["Ga", "1a", 0, 0, 0], ["Sb", "1b", 0.5, 0.5, 0.5]], "relaxed_in": "r²SCAN", "starting_structure": "a calculated one from the Materials Project"}, "ground_state": {"method": "r²SCAN", "program": "dft", "energy_above_hull_meV_per_atom": 47, "magnetic_order": "ferrimagnetic"}, "notes_on_the_results": {"notes": ["By Löwdin's projections, V's d orbitals hold 4.05 electrons, and dxy + dx²−y² − (dxz + dyz)/2 − dz² is +0.04, with z along the axis of Vzz. These counts move charge from anions to cations, so they compare only between sites with like neighbours, and to about 0.03 electron. A positive imbalance makes Vzz more positive, but uneven p orbitals, which aren't counted, often outweigh it.", "At Ga and Sb, a coarser mesh of k-points may change the gradient by up to a quarter, or by 0.04 × 10²¹ V/m² where it is small.", "The gradients are those of the magnetic state, whose order, uneven filling of the orbitals or slight distortion can give a site a gradient or an asymmetry that the structure's symmetry forbids. Where it makes a site's atoms differ, the largest is given. Vzz runs from −1.88 to +1.59 at V. An NQR line leaves out the hyperfine field of that order, which would split it.", "The remaining notes are on the crystal's structure and ground state.", "In its magnetic order, a distortion strains the crystal by up to 0.5% and shifts atoms by up to 0.02 Å, which is averaged out in the structure that is given."]}, "run_times": {"this_property": ["r²SCAN single point with electric field gradients, 2 runs (16 atoms, spin-polarised): 74 s (350 k-points) and 2.3 min (900 k-points) on 16 vCPUs (AMD EPYC).", "r²SCAN single point (16 atoms, 432 k-points, spin-polarised): 2.0 min on 16 vCPUs (AMD EPYC).", "Together these used 89 vCPU-minutes."]}}